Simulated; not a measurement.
{"reaction": "B(GeH3)Cl2 → BCl2 + GeH3", "what": "Loss of GeH3 from dichloro(germyl)borane as a radical, in the gas", "ligands": {"GeH3": "germyl"}, "about": "Each species is calculated as one uncharged molecule in vacuum, in its lowest form found, whatever its form in a real solid, liquid or vapour. Molecules are chosen to fill series, and some have never been made.", "series": ["Loss of GeH3 from M(GeH3)Cl2 as a radical, in the gas", "Loss of X from BCl2X as a radical, in the gas"], "method": {"program": "The DFT code, in Gaussian basis sets, with all electrons and scalar relativity (X2C).", "structures": "Shapes, conformers and spins were searched with the learned potential OrbMol-v2. The lowest few of each spin were then relaxed in PBE0-D3(BJ), which also gave the harmonic vibrations. That used x2c-TZVPPall on C and H, and the energies' basis on other atoms.", "energies": "Single points on those structures, each with a search for lower electronic states, in x2c-TZVPPall (quadruple zeta from K on) with added diffuse functions, and with no counterpoise correction. Open shells are unrestricted, and so is a singlet where that lowers it. Each species has the spin that is lowest in ωB97M-V, which is the main method. ωB97M(2) is a double hybrid.", "CCSD(T)": "On restricted Hartree–Fock orbitals, in x2c-TZVPPall, plus MP2's change on going to x2c-QZVPPall with added diffuse functions. Hf to Hg instead have cc-pwCVTZ-PP and cc-pwCVQZ-PP, with core potentials. The valence is correlated, with any shells just under it, and the rest is frozen. It isn't extrapolated to a complete basis.", "thermal_terms": "An ideal gas at 1 bar, of rigid rotors with PBE0-D3(BJ)'s unscaled harmonic vibrations. The entropy of modes under about 100 cm⁻¹ is damped by Grimme's formula. Only one conformer counts, so entropies and free energies of floppy molecules are rough. All the methods share these terms, and the spin–orbit shift.", "charges_and_bond_orders": "Intrinsic charges and spin populations come from the DFT code's own form of intrinsic atomic orbitals, and bond orders are Wiberg–Mayer indices in similar orbitals.", "spin_orbit_coupling": "Only degenerate radicals' first-order lowering is counted, from their PBE0 orbitals, or for a free atom from the DFT code's built-in PBE atom."}, "check_against_measurements": "This reaction counts as unchecked, as the check had too few cases like it. On 36 measured main-group bond enthalpies (nearly all to H, halogens or alkyls, and none of them to Ga or In), ωB97M-V is off by a mean of 10 kJ/mol (3.1%), and passes the marks that were set beforehand.", "check_of_the_search": "Of 139 random reactions that were searched again, with 2.5 times the effort and other random starts, 0 of 263 species and 2 of 32 saddles came out over 4 kJ/mol lower. The largest fall in a barrier was 41 kJ/mol (13%). The reaction enthalpies moved by a mean of 0.1 kJ/mol (0.04%). That leaves out 1 whose repeat hadn't ended.", "products_less_reactants": {"enthalpy_at_298_K_kJ_per_mol": {"ωB97M-V": 338.8, "PBE0-D3(BJ)": 327.0, "r²SCAN-D4": 311.4, "ωB97M(2)": 341.5, "CCSD(T)": 338.8}, "agreement": "The 5 values agree on its sign. They span 30 kJ/mol, or 9% of ωB97M-V's.", "its_parts_kJ_per_mol": {"ωB97M-V electronic energy": 349.1, "spin–orbit shift": 0.0, "PBE0-D3(BJ) zero-point energy": -12.9, "heating to 298 K": 2.6}, "PBE0-D3(BJ)_entropy_at_298_K_J_per_mol_K": 155, "ωB97M-V_Gibbs_energy_at_1_bar_kJ_per_mol": {"298 K": 293, "500 K": 261, "700 K": 229}, "D3(BJ)_dispersion's_part_of_PBE0's_value_kJ_per_mol": 7.2}, "the_broken_bond_in_PBE0-D3(BJ)": {"ligand": "GeH3", "distances_Å": {"B–Ge": 2.059}, "bond_order": 0.97, "relaxed_force_constant_N_per_m": 203, "ligand's_intrinsic_charge_e": 0.1, "ligand's_Bader_charge_e": 0.19, "electronic_energy_to_part_the_unrelaxed_fragments_kJ_per_mol": 342, "their_relaxation_afterwards_kJ_per_mol": {"the rest": -4, "the ligand": -1}}, "ceilings_on_the_rate": {"method": "A rough ceiling, as no path was searched: the equilibrium constant, times the rate at which the two products would rejoin if every collision of hard spheres 5 Å across did so, and at most kT/h. A barrier to rejoining, a change of spin or the need to line up makes the real rate lower, perhaps by powers of ten. It's the forward rate alone, in the high-pressure limit, so a small molecule at a reactor's pressure can be far slower, and a surface far faster. The rates aren't checked against measurements, and an error of 10 kJ/mol changes one 8-fold at 300 °C. The methods share their entropies, whose error can be tenfold too, and isn't in the spread.", "200 °C": {"log10_of_the_rate_per_s": {"ωB97M-V": -19.5, "PBE0-D3(BJ)": -18.2, "r²SCAN-D4": -16.4, "ωB97M(2)": -19.8, "CCSD(T)": -19.5}, "spread_across_methods_in_powers_of_ten": 3.3, "in_ωB97M-V": {"set_by": "the products' parting", "ΔH_kJ_per_mol": 337, "log10_of_the_prefactor_of_exp(−ΔH/RT)_per_s": 17.8}}, "300 °C": {"log10_of_the_rate_per_s": {"ωB97M-V": -13.0, "PBE0-D3(BJ)": -11.9, "r²SCAN-D4": -10.5, "ωB97M(2)": -13.2, "CCSD(T)": -13.0}, "spread_across_methods_in_powers_of_ten": 2.7, "in_ωB97M-V": {"set_by": "the products' parting", "ΔH_kJ_per_mol": 336, "log10_of_the_prefactor_of_exp(−ΔH/RT)_per_s": 17.7}}, "400 °C": {"log10_of_the_rate_per_s": {"ωB97M-V": -8.4, "PBE0-D3(BJ)": -7.5, "r²SCAN-D4": -6.3, "ωB97M(2)": -8.6, "CCSD(T)": -8.4}, "spread_across_methods_in_powers_of_ten": 2.3, "in_ωB97M-V": {"set_by": "the products' parting", "ΔH_kJ_per_mol": 335, "log10_of_the_prefactor_of_exp(−ΔH/RT)_per_s": 17.6}}}, "species": [{"species": "B(GeH3)Cl2", "name": "dichloro(germyl)borane", "formula": "H3BCl2Ge", "spin": "singlet", "starts_relaxed": {"by the learned potential": 24, "by DFT, until clearly higher": 3}, "in_PBE0-D3(BJ)": {"bonds_to_the_centre": [{"ligand": "GeH3", "count": 1, "distances_Å": {"B–Ge": 2.059}, "bond_order": 0.97, "relaxed_force_constant_N_per_m": 203, "ligand's_intrinsic_charge_e": 0.1}, {"ligand": "Cl", "count": 2, "distances_Å": {"B–Cl": 1.742}, "bond_order": 1.26, "relaxed_force_constant_N_per_m": 345, "ligand's_intrinsic_charge_e": -0.04}], "angles_degrees": {"Cl–B–Cl": [119], "Cl–B–Ge": [120, 121]}, "centre's_charge_e": {"intrinsic": -0.03, "Bader": 1.22}, "dipole_moment_D": 0.35, "highest_filled_level_eV": -8.29, "orbital_gap_eV": 6.15, "zero_point_energy_kJ_per_mol": 77.4, "entropy_at_298_K_J_per_mol_K": 345, "strongest_harmonic_infrared_bands_[cm⁻¹,km/mol]": [[805, 178], [888, 97], [946, 277], [2152, 85], [2161, 110]], "atoms_Å": "B 0.000 0.000 0.000; Ge 0.789 -0.746 -1.749; H -0.310 -1.342 -2.625; H 1.436 0.407 -2.519; H 1.856 -1.802 -1.472; Cl -1.542 0.810 -0.008; Cl 0.866 -0.130 1.505"}}, {"species": "BCl2", "name": "boron dichloride", "formula": "BCl2", "spin": "doublet", "⟨S²⟩_in_ωB97M-V": 0.752, "starts_relaxed": {"by the learned potential": 8, "by DFT, until clearly higher": 3}, "in_PBE0-D3(BJ)": {"bonds_to_the_centre": [{"ligand": "Cl", "count": 2, "distances_Å": {"B–Cl": 1.719}, "bond_order": 1.35, "relaxed_force_constant_N_per_m": 373, "ligand's_intrinsic_charge_e": -0.01}], "angles_degrees": {"Cl–B–Cl": [125]}, "centre's_charge_e": {"intrinsic": 0.02, "Bader": 1.42}, "centre's_intrinsic_spin_population": 0.88, "dipole_moment_D": 0.28, "highest_filled_level_eV": -6.45, "orbital_gap_eV": 4.4, "zero_point_energy_kJ_per_mol": 11.9, "entropy_at_298_K_J_per_mol_K": 270, "strongest_harmonic_infrared_bands_[cm⁻¹,km/mol]": [[282, 1], [703, 19], [1008, 388]], "atoms_Å": "B 0.000 0.000 0.000; Cl -1.614 -0.338 0.486; Cl 0.955 -0.980 -1.041"}}, {"species": "GeH3", "name": "germyl radical", "formula": "H3Ge", "smiles": "[GeH3]", "spin": "doublet", "⟨S²⟩_in_ωB97M-V": 0.751}], "run_times": ["search over shapes, conformers and spins, with the learned potential OrbMol-v2, 3 runs (3 to 7 atoms): 9 to 46 s each on 4 vCPUs (AMD EPYC, Intel Xeon).", "PBE0-D3(BJ) relaxations and vibrations, in the DFT code, 3 runs (3 to 7 atoms): 54 to 160 s each on 4 vCPUs (AMD EPYC, Intel Xeon).", "single points in four functionals, with PBE0's charges and bond orders, in the DFT code, 3 runs (3 to 7 atoms): 13 to 34 s each on 4 vCPUs (AMD EPYC).", "CCSD(T) in a triple-zeta basis, and MP2 in a quadruple-zeta one, in the DFT code (7 atoms): 25 s on 8 vCPUs (AMD EPYC).", "CCSD(T) in a triple-zeta basis, and MP2 in a quadruple-zeta one, in the DFT code, 2 runs (3 to 4 atoms): 8 to 16 s each on 4 vCPUs (AMD EPYC).", "PBE0-D3(BJ) single points of the two unrelaxed fragments, in the DFT code (3 atoms): 6 s on 4 vCPUs (AMD EPYC)."]}